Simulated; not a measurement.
{"formula": "Sr2MnWO6", "space_group": "Fm-3m", "property": "orbital make-up of the electronic states", "method": {"name": "r²SCAN+U (U = 1.7 eV on Mn and 3 eV on W), with Löwdin's projections of the states", "program": "our DFT code", "known_error": "In our tests on eleven compounds of Cr to Ni, VASP's U, which acts on other orbitals than our DFT code's, gave the d states 1 to 9 points more of the valence edge, in one made the lowest empty state another band's, and moved the d states' centre up by up to 0.4 eV and the anion's p down by up to 0.6 in the five where those were compared, while another choice of orbitals often changes a share by 10 to 60% of itself."}, "notes": ["Our DFT code projects the states on free atoms' orbitals, made orthogonal by Löwdin's method, and our own script averages over energy, so counts and shares are approximate.", "A shell's centre is the mean energy of the middle 80% of its filled states, over all its element's atoms, and its marks are the means around their 10% and 90% points. Its count includes its share of the bonds, so a formally empty shell has one too.", "What a shell has below the lowest energy that is counted, as in the 2s bands of N, O and F, is left out, so its count can be short.", "Energies are from the valence-band top, and states are counted down to −12 eV. A shell may have gaps between its marks, so its centre is a mean and needn't be a level. Weight in a distant band can pull a mark far out, and the centre too.", "The U lowers the filled states of the shell that it acts on and raises the empty ones, so these figures depend on its size.", "The shares of the highest filled and the lowest empty state are means over any states that are degenerate with them. Those within 0.3 eV can differ, since a flatter band nearby can outweigh that state.", "The rest of the states lies in shells that aren't named, such as most elements' outer s, or in no orbital, as between the atoms. Most metals' empty p shells aren't projected on, so their neighbours' counts and shares take in part of that weight.", "The empty d shell of Sr is projected on for the shares, and not for the counts.", "The d shell of Sr is wide enough to take in part of the neighbours' states, so its weight in the filled states can be too high.", "These states are calculated without spin–orbit coupling, which would split W 5d.", "The remaining notes are on the crystal's structure and ground state.", "In our tests on oxides of divalent Mn or Ni, the gap in r²SCAN with a U was mostly too narrow, by up to 1.8 eV.", "r²SCAN+U can choose the wrong magnetic order, or give one to a crystal that really has none."], "structure": {"cell": {"a": 8.054}, "sites": [["Sr", "8c", 0.25, 0.25, 0.25], ["Mn", "4a", 0, 0, 0], ["W", "4b", 0.5, 0.5, 0.5], ["O", "24e", 0.2625, 0, 0]], "relaxed_in": "r²SCAN+U (U = 1.7 eV on Mn and 3 eV on W)", "starting_structure": "a calculated one from the Materials Project"}, "values": {"filled_shells": {"Mn 3d": {"electrons_per_atom": 5.2, "centre_eV": -2.23, "lower_mark_eV": -5.3, "upper_mark_eV": -0.1}, "W 5d": {"electrons_per_atom": 3.0, "centre_eV": -5.96, "lower_mark_eV": -6.7, "upper_mark_eV": -4.5}, "O 2p": {"electrons_per_atom": 5.1, "centre_eV": -3.92, "lower_mark_eV": -6.3, "upper_mark_eV": -2.0}}, "shares_within_0.3_eV_of_the_valence_band_top_percent": {"Mn 3d": 60, "O 2p": 31, "W 5d": 3, "the rest": 6}, "shares_within_0.3_eV_of_the_conduction_band_bottom_percent": {"W 5d": 59, "O 2p": 20, "Sr 4d": 8, "Mn 3d": 7, "the rest": 5}, "shares_of_the_highest_filled_state_percent": {"Mn 3d": 61, "O 2p": 33, "W 5d": 1, "the rest": 6}, "shares_of_the_lowest_empty_state_percent": {"W 5d": 63, "O 2p": 13, "Sr 4d": 12, "Mn 3d": 8, "the rest": 4}}, "ground_state": {"method": "r²SCAN+U", "program": "our DFT code", "energy_above_hull_meV_per_atom": 28, "magnetic_order": "antiferromagnetic"}, "notes_on_the_results": {"notes": ["The remaining notes are on the crystal's structure and ground state.", "The crystal lies 28 meV per atom above another structure of this formula, a measured one (COD 1532958) in space group P2_1/c."]}, "run_times": {"this_property": ["Our DFT code, r²SCAN+U single point with density of states, 2 runs (20 atoms, 5×5×5 k-mesh, 12×12×12 k-mesh for the density of states, spin-polarised): 65 to 81 s each on 16 vCPUs (AMD EPYC).", "Of these, the runs added for the analysis of the shells (methods run: r²SCAN+U) used 22 vCPU-minutes.", "Of these, the runs added for the analysis of the band edges (methods run: r²SCAN+U) used 17 vCPU-minutes.", "A calculation may also rest on runs that weren't added for it."]}}